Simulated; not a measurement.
{"formula": "CsBiBe2Cl8", "space_group": "R-3", "property": "orbital make-up of the electronic states", "method": {"name": "r²SCAN+rVV10, with Löwdin's projections of the states", "program": "our DFT code", "known_error": "In our tests on 61 crystals, our DFT code and VASP agreed within 0.05 eV on a centre and 1 point on a share nine times in ten, but another choice of orbitals often changes a share by 10 to 60% of itself, and typically moves a centre by 0.1 eV, or by 0.3 for an early metal's d and 0.7 for a metal's p."}, "notes": ["Our DFT code projects the states on free atoms' orbitals, made orthogonal by Löwdin's method, and our own script averages over energy, so counts and shares are approximate.", "A shell's centre is the mean energy of the middle 80% of its filled states, over all its element's atoms, and its marks are the means around their 10% and 90% points. Its count includes its share of the bonds, so a formally empty shell has one too.", "Energies are from the valence-band top, and states are counted down to −17 eV. A shell may have gaps between its marks, so its centre is a mean and needn't be a level. Weight in a distant band can pull a mark far out, and the centre too.", "The shares of the highest filled and the lowest empty state are means over any states that are degenerate with them. Those within 0.3 eV can differ, since a flatter band nearby can outweigh that state.", "The rest of the states lies in shells that aren't named, such as most elements' outer s, or in no orbital, as between the atoms. Most metals' empty p shells aren't projected on, so their neighbours' counts and shares take in part of that weight.", "The empty d shell of Cs isn't projected on, so the other atoms' shares take in part of that weight.", "These states are calculated without spin–orbit coupling, which would split Bi 6p and Cs 5p.", "The remaining notes are on the crystal's structure and ground state.", "Without spin–orbit coupling, the gap in r²SCAN+rVV10 of a compound of Pb, Bi or Po can be far wider than the real one, as it is in PbTe and Bi₂Te₃.", "With spin–orbit coupling a gap in r²SCAN+rVV10 is usually too narrow, so it needn't be nearer the real one than the gap without."], "caution": "The crystal's structure or ground state is in some doubt; see the notes after the results.", "structure": {"cell": {"a": 6.207, "c": 27.611}, "sites": [["Cs", "3a", 0, 0, 0], ["Bi", "3b", 0, 0, 0.5], ["Be", "6c", 0, 0, 0.2507], ["Cl", "6c", 0, 0, 0.3207], ["Cl", "18f", 0.0169, 0.3201, 0.7757]], "relaxed_in": "r²SCAN+rVV10", "starting_structure": "a calculated one from the Alexandria database"}, "values": {"filled_shells": {"Cs 5p": {"electrons_per_atom": 6.0, "centre_eV": -5.75, "lower_mark_eV": -5.8, "upper_mark_eV": -5.2}, "Bi 6s": {"electrons_per_atom": 2.0, "centre_eV": -9.24, "lower_mark_eV": -12.5, "upper_mark_eV": -2.1}, "Bi 6p": {"electrons_per_atom": 1.8, "centre_eV": null, "lower_mark_eV": null, "upper_mark_eV": -2.1}, "Cl 3p": {"electrons_per_atom": 5.4, "centre_eV": -1.85, "lower_mark_eV": -4.0, "upper_mark_eV": -0.4}}, "shares_within_0.3_eV_of_the_valence_band_top_percent": {"Cl 3p": 96, "Bi 6s": 1, "the rest": 2}, "shares_within_0.3_eV_of_the_conduction_band_bottom_percent": {"Bi 6p": 63, "Cl 3p": 21, "the rest": 16}, "shares_of_the_highest_filled_state_percent": {"Cl 3p": 97, "the rest": 3}, "shares_of_the_lowest_empty_state_percent": {"Bi 6p": 63, "Cl 3p": 19, "the rest": 18}}, "ground_state": {"method": "r²SCAN+rVV10", "program": "our DFT code", "energy_above_hull_meV_per_atom": 24, "magnetic_order": "none"}, "notes_on_the_results": {"notes": ["Part of Bi 6p lies far down, among the s bands, which pull its lower mark down to −13.8 eV, and can pull its centre too, which comes out at −4.72 eV, so neither is given as a value.", "The highest energy at which Cs 5p holds most of the states is −5.61 eV, and the next band begins 0.85 eV above that.", "The remaining notes are on the crystal's structure and ground state.", "The crystal's relaxation moved far from the starting structure."]}, "run_times": {"this_property": ["Our DFT code, r²SCAN+rVV10 single point with density of states (12 atoms, 5×5×5 k-mesh, 11×11×11 k-mesh for the density of states): 42 s on 16 vCPUs (Intel Xeon)."]}}